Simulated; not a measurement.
{"formula": "Sr3CuIn3", "space_group": "C2/m", "property": "relaxed structure and formation energy", "method": {"name": "r²SCAN", "program": "dft", "known_error": "On alloys and other crystals with few anions or none in our tests, it missed measured formation enthalpies by 0.05 eV per atom and volumes by 1.5% on average. Its competing phases and elements may have used any of our builds. Put on one zero, their energies agreed within 0.13 meV per atom in nine of ten, but about one magnetic run in fifty ended in another state."}, "notes": ["A learned potential took the relaxation's first steps, and DFT finished it. No distortion of lower symmetry was looked for, except any that an order of spins or orbitals brings, so the crystal may be unstable against one.", "The hull is built from a list of measured and predicted phases of these elements, in the same method. Most of those were relaxed by a learned potential and then loosely by DFT, which in a few left the potential's cell as it was.", "In our tests the cohesive energies of 22 transition metals missed by 0.4 eV per atom on average, and a compound carries its elements' errors in proportion.", "The states at the Fermi level are averaged over about 0.1 eV.", "A label such as Sr1 counts that element's sites, in the structure's order.", "The formation energy is relative to fcc Sr (ferromagnetic in r²SCAN, unlike the real metal; the moments lower that metal by about 8 meV per Sr atom), fcc Cu and tetragonal In.", "Our list of phases has no other structure of this formula, so none was compared."], "structure": {"cell": {"a": 12.552, "b": 4.25, "c": 16.942, "beta": 105.83}, "sites": [["Sr", "4i", 0.0064, 0, 0.3893], ["Sr", "4i", 0.1192, 0, 0.9215], ["Sr", "4i", 0.2353, 0, 0.24], ["Cu", "4i", 0.3074, 0, 0.6234], ["In", "4i", 0.3083, 0, 0.459], ["In", "4i", 0.3987, 0, 0.9215], ["In", "4i", 0.4807, 0, 0.7653]], "relaxed_in": "r²SCAN", "before_relaxation": {"source": "a calculated one from the Alexandria database", "space_group": "C2/m", "cell": {"a": 12.551, "b": 4.336, "c": 17.039, "beta": 106.26}, "sites": [["Sr", "4i", 0.0085, 0, 0.3889], ["Sr", "4i", 0.1176, 0, 0.9213], ["Sr", "4i", 0.2372, 0, 0.24], ["Cu", "4i", 0.3016, 0, 0.623], ["In", "4i", 0.3119, 0, 0.4596], ["In", "4i", 0.3957, 0, 0.9211], ["In", "4i", 0.4799, 0, 0.7649]]}}, "values": {"formation_energy_eV_per_atom": -0.434, "energy_above_hull_meV_per_atom": 50, "cohesive_energy_eV_per_atom": 2.79, "band_gap_eV": 0.0, "states_at_fermi_level_per_eV_per_atom": 0.62, "unenhanced_sommerfeld_coefficient_mJ_per_K2_per_mol_of_atoms": 1.47, "density_g_per_cm3": 5.12, "volume_Å3_per_atom": 31.05, "magnetic_order": "none", "dimensions_of_bonding": 3, "is_polar": false, "nearest_neighbours_Å": {"Cu–In": 2.73, "In–In": 3.09, "Sr–Cu": 3.21, "Sr–In": 3.41}, "neighbours": {"Sr1": "3 Cu (2 at 3.21 and 1 at 3.89 Å), 7 In at 3.41 to 3.70 Å and 6 Sr at 3.80 to 4.31 Å", "Sr2": "7 In at 3.46 to 3.51 Å and 6 Sr (2 at 4.20 and 4 at 4.25 Å)", "Sr3": "2 Cu at 3.29 Å, 6 In at 3.43 to 3.59 Å and 7 Sr (2 at 4.22, 4 at 4.25 and 1 at 4.31 Å)", "Cu": "4 In (2 at 2.73, 1 at 2.77 and 1 at 2.79 Å) and 5 Sr (2 at 3.21, 2 at 3.29 and 1 at 3.89 Å)", "In1": "3 Cu (2 at 2.73 and 1 at 2.79 Å), 2 In at 3.11 Å and 6 Sr at 3.57 to 3.70 Å", "In2": "2 In at 3.09 and 3.14 Å (110° apart) and 7 Sr (2 at 3.46, 2 at 3.49 and 3 at 3.51 Å)", "In3": "1 Cu at 2.77 Å, 1 In at 3.09 Å and 7 Sr at 3.41 to 3.59 Å"}, "lowest_mixture_of_other_formulas": [{"formula": "SrIn", "space_group": "Fdd2", "share_of_atoms": 0.813, "formation_energy_eV_per_atom": -0.564, "structure_is_from": "the Materials Project"}, {"formula": "SrCu13", "space_group": "Fm-3c", "share_of_atoms": 0.154, "formation_energy_eV_per_atom": -0.031, "structure_is_by_analogy": true}, {"formula": "SrIn2", "space_group": "P6_3/mmc", "share_of_atoms": 0.033, "formation_energy_eV_per_atom": -0.621, "structure_is_from": "the Materials Project"}], "energy_above_that_mixture_meV_per_atom": 50}, "notes_on_the_results": {"notes": ["No moments survive from a start with parallel spins."]}, "run_times": {"relaxation_and_ground_state": ["The learned potential PET-MAD, first guess at the structure, which DFT may not use (14 atoms): 16 s on 4 vCPUs (Intel Xeon).", "r²SCAN single point, 2 runs (14 atoms): 17 s (90 k-points, light settings) and 19 s (25 k-points, spin-polarised) on 4 vCPUs (AMD EPYC).", "r²SCAN single point, 2 runs (14 atoms): 14 s (225 k-points) and 18 s (90 k-points, spin-polarised, light settings) on 16 vCPUs.", "r²SCAN relaxation, 2 runs (14 atoms): 17 s (108 k-points, 5 steps) and 46 s (225 k-points, 7 steps) on 16 vCPUs (AMD EPYC).", "r²SCAN single point with band energies (14 atoms, 120 k-points, bands at 168 k-points): 26 s on 16 vCPUs (AMD EPYC).", "Together these used 36 vCPU-minutes."]}}